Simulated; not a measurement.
{"formula": "C7H10FN3O3S", "space_group": "P-1", "property": "electric field gradients and quadrupole couplings", "method": {"name": "r²SCAN+rVV10", "program": "dft", "known_error": "In our tests on 74 crystals, 83 quadrupole couplings of various elements lay typically 10% from the measured ones, and within 25% four times in five, though small ones can be far off."}, "notes": ["The gradients are for atoms at rest. Vzz is the tensor's principal value of largest size. A coupling is the size of eQVzz/h, for the isotope's tabulated quadrupole moment Q (Stone, IAEA, INDC(NDS)-0833, 2021). A site's number counts its element's sites in the structure's order.", "Our tests had no ²H, and no ¹⁴N in a molecule. Where water or a CH₃, NH₃ or NH₄ group turns, a measured coupling is an average, and can be far smaller.", "The remaining notes are on the crystal's structure and ground state.", "In a crystal of molecules, the gap in r²SCAN+rVV10 was typically 35 to 45% narrower than by G₀W₀ in our tests."], "caution": "Some of these results are doubtful; see the notes after them.", "structure": {"cell": {"a": 7.139, "b": 7.233, "c": 10.871, "alpha": 73.73, "beta": 84.01, "gamma": 63.11}, "sites": [["C", "2i", 0.0201, 0.2868, 0.381], ["C", "2i", 0.2237, 0.8423, 0.9356], ["C", "2i", 0.2668, 0.7263, 0.0636], ["C", "2i", 0.3861, 0.3021, 0.9565], ["C", "2i", 0.3788, 0.8852, 0.8637], ["C", "2i", 0.4228, 0.1866, 0.0836], ["C", "2i", 0.463, 0.653, 0.1186], ["H", "2i", 0.0346, 0.0022, 0.3724], ["H", "2i", 0.0522, 0.5564, 0.3706], ["H", "2i", 0.0713, 0.8992, 0.892], ["H", "2i", 0.1466, 0.6922, 0.1206], ["H", "2i", 0.2663, 0.459, 0.621], ["H", "2i", 0.2774, 0.0043, 0.3746], ["H", "2i", 0.2696, 0.703, 0.6102], ["H", "2i", 0.288, 0.3229, 0.3706], ["H", "2i", 0.3012, 0.1527, 0.1387], ["H", "2i", 0.4999, 0.4387, 0.7824], ["O", "2i", 0.1029, 0.137, 0.6786], ["O", "2i", 0.4229, 0.8452, 0.6326], ["O", "2i", 0.4377, 0.156, 0.6676], ["N", "2i", 0.1182, 0.0828, 0.3764], ["N", "2i", 0.1288, 0.3975, 0.3745], ["N", "2i", 0.1875, 0.6213, 0.6051], ["S", "2i", 0.331, 0.0178, 0.6984], ["F", "2i", 0.1949, 0.3739, 0.9036]], "relaxed_in": "r²SCAN+rVV10", "starting_structure": "a measured one from the Crystallography Open Database"}, "values": {"sites": {"C1": {"Vzz_1e21_V_per_m2": 2.8, "asymmetry": 0.02}, "C2": {"Vzz_1e21_V_per_m2": 2.61, "asymmetry": 0.19}, "C3": {"Vzz_1e21_V_per_m2": 3.13, "asymmetry": 0.04}, "C4": {"Vzz_1e21_V_per_m2": -4.36, "asymmetry": 0.81}, "C5": {"Vzz_1e21_V_per_m2": -2.02, "asymmetry": 0.49}, "C6": {"Vzz_1e21_V_per_m2": 2.04, "asymmetry": 0.1}, "C7": {"Vzz_1e21_V_per_m2": 2.5, "asymmetry": 0.24}, "H1": {"Vzz_1e21_V_per_m2": 3.23, "asymmetry": 0.21, "isotope": "2H", "quadrupole_coupling_size_MHz": 0.223, "highest_NQR_line_MHz": 0.179}, "H2": {"Vzz_1e21_V_per_m2": 3.27, "asymmetry": 0.21, "isotope": "2H", "quadrupole_coupling_size_MHz": 0.226, "highest_NQR_line_MHz": 0.181}, "H3": {"Vzz_1e21_V_per_m2": 2.89, "asymmetry": 0.06, "isotope": "2H", "quadrupole_coupling_size_MHz": 0.2, "highest_NQR_line_MHz": 0.153}, "H4": {"Vzz_1e21_V_per_m2": 2.84, "asymmetry": 0.06, "isotope": "2H", "quadrupole_coupling_size_MHz": 0.196, "highest_NQR_line_MHz": 0.15}, "H5": {"Vzz_1e21_V_per_m2": 3.2, "asymmetry": 0.21, "isotope": "2H", "quadrupole_coupling_size_MHz": 0.221, "highest_NQR_line_MHz": 0.177}, "H6": {"Vzz_1e21_V_per_m2": 3.23, "asymmetry": 0.2, "isotope": "2H", "quadrupole_coupling_size_MHz": 0.223, "highest_NQR_line_MHz": 0.179}, "H7": {"Vzz_1e21_V_per_m2": 3.16, "asymmetry": 0.21, "isotope": "2H", "quadrupole_coupling_size_MHz": 0.219, "highest_NQR_line_MHz": 0.176}, "H8": {"Vzz_1e21_V_per_m2": 3.18, "asymmetry": 0.22, "isotope": "2H", "quadrupole_coupling_size_MHz": 0.22, "highest_NQR_line_MHz": 0.176}, "H9": {"Vzz_1e21_V_per_m2": 2.86, "asymmetry": 0.08, "isotope": "2H", "quadrupole_coupling_size_MHz": 0.198, "highest_NQR_line_MHz": 0.152}, "H10": {"Vzz_1e21_V_per_m2": 2.95, "asymmetry": 0.07, "isotope": "2H", "quadrupole_coupling_size_MHz": 0.204, "highest_NQR_line_MHz": 0.156}, "O1": {"Vzz_1e21_V_per_m2": 12.3, "asymmetry": 0.05, "isotope": "17O", "quadrupole_coupling_size_MHz": 7.64, "highest_NQR_line_MHz": 2.29}, "O2": {"Vzz_1e21_V_per_m2": 12.3, "asymmetry": 0.05, "isotope": "17O", "quadrupole_coupling_size_MHz": 7.62, "highest_NQR_line_MHz": 2.28}, "O3": {"Vzz_1e21_V_per_m2": 12.2, "asymmetry": 0.1, "isotope": "17O", "quadrupole_coupling_size_MHz": 7.53, "highest_NQR_line_MHz": 2.25}, "N1": {"Vzz_1e21_V_per_m2": -8.0, "asymmetry": 0.39, "Vzz_axis": "at 89° to the line to its nearest atom, an H", "isotope": "14N", "quadrupole_coupling_size_MHz": 3.96, "highest_NQR_line_MHz": 3.35}, "N2": {"Vzz_1e21_V_per_m2": -7.99, "asymmetry": 0.39, "Vzz_axis": "at 89° to the line to its nearest atom, an H", "isotope": "14N", "quadrupole_coupling_size_MHz": 3.95, "highest_NQR_line_MHz": 3.35}, "N3": {"Vzz_1e21_V_per_m2": -7.94, "asymmetry": 0.4, "Vzz_axis": "at 82° to the line to its nearest atom, an H", "isotope": "14N", "quadrupole_coupling_size_MHz": 3.92, "highest_NQR_line_MHz": 3.33}, "S": {"Vzz_1e21_V_per_m2": -1.32, "asymmetry": 0.36, "isotope": "33S", "quadrupole_coupling_size_MHz": 2.22, "highest_NQR_line_MHz": 1.13}, "F": {"Vzz_1e21_V_per_m2": 27.5, "asymmetry": 0.18}}}, "ground_state": {"method": "r²SCAN+rVV10", "program": "dft", "energy_above_hull_meV_per_atom": 178, "magnetic_order": "none"}, "notes_on_the_results": {"notes": ["By Löwdin's projections, N1's p orbital along the axis of Vzz holds 1.68 electrons, and the two across it 1.29 each on average; N2's p orbital along the axis of Vzz holds 1.68 electrons, and the two across it 1.29 each on average; N3's p orbital along the axis of Vzz holds 1.68 electrons, and the two across it 1.29 each on average. These counts move charge from anions to cations, so they compare only between sites with like neighbours, and to about 0.03 electron. In our tests such counts followed large changes of a gradient, but not always those of about 10%.", "Where the asymmetry is near 1, Vzz's sign and axis say little.", "The remaining notes are on the crystal's structure and ground state.", "Its volume ends 6% smaller than in the measured structure from which it began. The calculation leaves out thermal and zero-point expansion."]}, "run_times": {"this_property": ["r²SCAN+rVV10 single point with electric field gradients (50 atoms, 90 k-points): 21 s on 16 vCPUs (AMD EPYC).", "r²SCAN+rVV10 single point (50 atoms, 90 k-points): 30 s on 16 vCPUs (AMD EPYC).", "Together these used 14 vCPU-minutes."]}}